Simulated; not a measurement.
{"formula": "V6MnGa", "space_group": "Amm2", "property": "plasma frequency and Fermi velocity", "method": {"name": "r²SCAN", "program": "The DFT code and BoltzTraP2 26.3.1", "known_error": "In our tests on 28 metals, its plasma frequencies missed the measured ones by 13% in the median and were mostly too high, most of all in the magnets Fe and FeSn, at 1.7 and 2.6 times the measured."}, "notes": ["BoltzTraP2 interpolated the bands from 822 irreducible k-points. The sums over the Fermi surface are at 300 K, without spin–orbit coupling. The plasma frequency is Drude's, unscreened. All electrons are taken to have one mean free path λ, which isn't calculated. Correlations that make electrons heavier are left out.", "These are the figures of the magnetic order that is given, and can change much with that order.", "The remaining notes are on the crystal's structure and ground state.", "r²SCAN can give a metal moments that are too large, or that the real one lacks, and can choose the wrong order."], "caution": "The crystal's structure or ground state is in some doubt; see the notes after the results.", "structure": {"cell": {"a": 4.175, "b": 5.94, "c": 8.487}, "sites": [["V", "2a", 0, 0, 0], ["V", "2b", 0.5, 0, 0.2566], ["V", "4d", 0, 0.2356, 0.2541], ["V", "4e", 0.5, 0.247, 0.5073], ["Mn", "2a", 0, 0, 0.5111], ["Ga", "2b", 0.5, 0, 0.7607]], "relaxed_in": "r²SCAN", "starting_structure": "a calculated one from the Alexandria database"}, "values": {"plasma_frequency_eV": 3.02, "rms_fermi_velocity_1e5_m_per_s": 2.25, "resistivity_times_mean_free_path_1e-16_ohm_m2": 13.4, "lowest_plasma_frequency_eV": 2.75, "highest_plasma_frequency_eV": 3.4, "resistivity_times_mean_free_path_along_best_axis_1e-16_ohm_m2": 11.0, "resistivity_times_mean_free_path_along_worst_axis_1e-16_ohm_m2": 15.5, "spin_polarisation_of_current_percent": 22}, "ground_state": {"method": "r²SCAN", "program": "dft", "energy_above_hull_meV_per_atom": 86, "magnetic_order": "ferrimagnetic"}, "notes_on_the_results": {"notes": ["The plasma frequency is 3.40 eV along b, 2.87 along a and 2.75 along c, with a root mean square of 3.02.", "The resistivity times λ is 11.0 × 10⁻¹⁶ Ω m² along b, 14.4 along a and 15.5 along c, with a harmonic mean of 13.4.", "The mean plasma frequency is 2.36 eV for the spin of the positive moments and 1.89 eV for the spin of the negative moments, which add in squares. In these sums the two spins have 0.50 and 0.41 states per eV and atom, with root-mean-square velocities of 2.37 and 2.08 × 10⁵ m/s. With one relaxation time, the current's spin polarisation is 22%, in favour of the spin of the positive moments.", "The remaining notes are on the crystal's structure and ground state.", "Another structure of this formula, one from OQMD in space group Pm-3, lies 59 meV per atom below the crystal."]}, "run_times": {"this_property": ["r²SCAN single point with band energies, 5 runs (8 atoms, 864 k-points, spin-polarised): from 22 s (bands at 822 k-points) to 58 s (bands at 320 k-points) on 16 vCPUs, summing to 3.5 min.", "BoltzTraP2, band interpolation and Boltzmann transport, 3 runs (8 atoms, 16 bands): from 5 s (128 irreducible k-points) to 8 s (822 irreducible k-points) on 4 vCPUs (AMD EPYC), summing to 19 s.", "Together these used 56 vCPU-minutes."]}}